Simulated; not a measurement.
{"formula": "LiSrBO3", "space_group": "P2_1/c", "property": "the band gap in LAK, TASK, mTASK or HLE17, semilocal stand-ins for a hybrid", "method": {"name": "a meta-GGA made for gaps, starting from the crystal as relaxed in r²SCAN", "program": "VASP 6.6.1", "settings": {"functional": "LAK"}, "run_in": "LAK", "in_general": "Each meta-GGA is self-consistent on the ground state's structure and magnetic order, without spin–orbit coupling. Against measured gaps, our mean signed errors for s–p semiconductors and for insulators over 4.5 eV were: TASK +0.1 and −0.5 eV, mTASK +0.4 and +0.5, LAK −0.2 and −2.4, HLE17 −0.3 and −1.7, and r²SCAN −0.6 and −2.5. All were low for oxides with empty d shells, and TASK averaged −0.7 in oxides and fluorides. VASP gives the levels, and our own scripts find the band edges. Any check in GPAW calls Libxc through a wrapper of our own for LAK and HLE17, and makes some of its PAW files afresh."}, "structure": {"cell": {"a": 6.478, "b": 6.699, "c": 7.682, "beta": 122.64}, "sites": [["Li", "4e", 0.0915, 0.0918, 0.1937], ["Sr", "4e", 0.3347, 0.6238, 0.135], ["B", "4e", 0.2359, 0.135, 0.9256], ["O", "4e", 0.0582, 0.1123, 0.7168], ["O", "4e", 0.2574, 0.5098, 0.5621], ["O", "4e", 0.3851, 0.1997, 0.4924]], "relaxed_in": "r²SCAN", "starting_structure": "a measured one from the Crystallography Open Database"}, "values": {"band_gap_in_LAK_in_eV": 5.24, "excess_of_the_least_direct_gap_over_the_band_gap_in_LAK_in_eV": 0.24}, "notes_on_the_results": {"notes": ["Band gap in LAK, by VASP, on the structure that r²SCAN gave: 5.24 eV, indirect, from the zone-boundary point k = (0.5, 0, 0) to Γ. The least direct gap is 5.48 eV, at a point near k = (0.02, 0, 0.06). Here k is in the reciprocal axes of the conventional cell.", "Band gap in r²SCAN itself, by our DFT code in the ground state: 5.16 eV, indirect, from the zone-boundary point k = (0.5, 0, 0) to Γ."]}, "run_times": {"this_calculation": ["VASP, LAK ground state and band-edge search (24 atoms, 36 k-points): 11 min on 16 vCPUs (AMD EPYC)."]}}